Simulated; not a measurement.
{"formula": "YCr4Al8", "space_group": "I4/mmm", "property": "Bader charges", "method": {"name": "r²SCAN, with Bader's analysis of the density", "program": "our DFT code", "known_error": "In our tests on over 100 crystals, our DFT code's and VASP's mean charges of an element differed by 0.01 e in the median, and by about 0.3 e at most, in perchlorates, where our DFT code's match a calculation with all the electrons."}, "notes": ["Sites are numbered by element in the order of the structure's list, and are given only where an element's atoms differ by 0.05 e or more.", "A Bader charge is not an oxidation state: in a salt it's usually smaller, and in an alloy it also counts how the atoms share the space.", "Our own script averages the atoms' charges, and gives any maximum of the density on a bond between two like atoms of a non-metal or metalloid to those atoms.", "Electrons between the atoms, as in an electride, count as an atom's unless the density has a maximum there.", "The remaining notes are on the crystal's structure and ground state.", "r²SCAN can give a metal moments that are too large, or that the real one lacks, and can choose the wrong order."], "values": {"mean_charges_e": {"Y": 1.6, "Cr": -0.52, "Al": 0.06}, "charges_of_unlike_sites_e": {"Al1": 0.14, "Al2": -0.01}, "mean_basin_volumes_Å3": {"Y": 16.1, "Cr": 16.8, "Al": 15.9}}, "structure": {"cell": {"a": 9.014, "c": 5.19}, "sites": [["Y", "2a", 0, 0, 0], ["Cr", "8f", 0.25, 0.25, 0.25], ["Al", "8i", 0.3486, 0, 0], ["Al", "8j", 0.2742, 0.5, 0]], "relaxed_in": "r²SCAN", "starting_structure": "a calculated one from the Materials Project"}, "ground_state": {"method": "r²SCAN", "program": "our DFT code", "energy_above_hull_meV_per_atom": 0, "magnetic_order": "antiferromagnetic"}, "run_times": {"this_property": ["Our DFT code, r²SCAN single point with Bader charges (26 atoms, 250 k-points, spin-polarised): 40 s on 16 vCPUs (Intel Xeon)."]}}